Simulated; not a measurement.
{"formula": "Sr2NiAgSn4", "space_group": "Amm2", "property": "Bader charges", "method": {"name": "r²SCAN, with Bader's analysis of the density", "program": "our DFT code", "known_error": "In our tests on over 100 crystals, our DFT code's and VASP's mean charges of an element differed by 0.01 e in the median, and by about 0.3 e at most, in perchlorates, where our DFT code's match a calculation with all the electrons."}, "notes": ["Sites are numbered by element in the order of the structure's list, and are given only where an element's atoms differ by 0.05 e or more.", "A Bader charge is not an oxidation state: in a salt it's usually smaller, and in an alloy it also counts how the atoms share the space.", "Our own script averages the atoms' charges, and gives any maximum of the density on a bond between two like atoms of a non-metal or metalloid to those atoms.", "Electrons between the atoms, as in an electride, count as an atom's unless the density has a maximum there.", "The values leave out spin–orbit coupling."], "structure": {"cell": {"a": 4.556, "b": 4.637, "c": 19.748}, "sites": [["Sr", "2a", 0, 0, 0], ["Sr", "2b", 0.5, 0, 0.2174], ["Ni", "2a", 0, 0, 0.7889], ["Ag", "2b", 0.5, 0, 0.4389], ["Sn", "2a", 0, 0, 0.3525], ["Sn", "2a", 0, 0, 0.6609], ["Sn", "2b", 0.5, 0, 0.5754], ["Sn", "2b", 0.5, 0, 0.8518]], "relaxed_in": "r²SCAN", "starting_structure": "a calculated one from the Open Quantum Materials Database"}, "values": {"mean_charges_e": {"Sr": 1.4, "Ni": -0.57, "Ag": -0.66, "Sn": -0.39}, "charges_of_unlike_sites_e": {"Sn1": -0.11, "Sn2": -0.62, "Sn3": -0.71, "Sn4": -0.12}, "mean_basin_volumes_Å3": {"Sr": 20.5, "Ni": 18.2, "Ag": 25.1, "Sn": 31.1}}, "ground_state": {"method": "r²SCAN", "program": "our DFT code", "energy_above_hull_meV_per_atom": 11, "magnetic_order": "none"}, "run_times": {"this_property": ["Our DFT code, r²SCAN single point with Bader charges (8 atoms, 432 k-points): 55 s on 4 vCPUs (AMD EPYC)."]}}